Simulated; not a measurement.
{"material": "amorphous Hf₄₄Si₃₅Al₂₁ oxide", "nominal_atomic_percent": {"Al": 7.25, "Hf": 15.2, "O": 65.46, "Si": 12.09}, "how_its_cells_were_made": "The learned potential PET-MAD-S 1.6 cooled 6 melts of about 99 atoms (starting temperature 4300 to 4500 K) at 95 to 99 K/ps, with its pressure corrected to DFT's, to 45% of their starting temperature, and then to 300 K in a few ps. VASP, in r²SCAN+rVV10 without spin, then relaxed each glass's atoms and volume at 0 K. Springs kept the hot anions from pairing. So fast a quench leaves more disorder than a real glass has, and the composition may really crystallise or unmix.", "cell": "Number 4 of 6. One cell's values scatter about the glass's.", "atoms_in_the_cell": {"Al": 6, "Hf": 15, "O": 63, "Si": 12}, "structure": {"method": "A learned potential's quench, last relaxed in r²SCAN+rVV10 by our DFT code.", "cubic_cell_side_angstrom": 10.551, "positions_angstrom": {"Al": [[7.25, 3.82, 5.35], [10.08, 6.45, 4.03], [4.4, 3.66, 0.99], [9.59, 9.7, 2.87], [6.11, 6.44, 0.05], [2.05, 2.39, 6.13]], "Hf": [[1.52, 2.11, 2.68], [3.73, 8.07, 1.13], [8.88, 3.85, 2.23], [0.39, 0.63, 8.37], [6.2, 5.96, 2.99], [6.91, 0.8, 8.24], [0.57, 7.41, 9.06], [9.21, 3.13, 7.63], [4.23, 8.61, 4.85], [10.07, 1.37, 4.8], [4.44, 5.63, 5.88], [4.45, 0.37, 2.49], [6.96, 0.72, 4.61], [6.68, 9.42, 0.58], [1.32, 5.32, 1.37]], "O": [[8.3, 2.3, 5.53], [10.19, 6.35, 7.66], [8.04, 6.31, 1.91], [7.57, 4.56, 3.71], [10.27, 2.94, 3.42], [1.16, 5.14, 9.92], [7.97, 2.05, 2.57], [10.02, 7.91, 2.95], [8.71, 10.36, 4.23], [2.75, 9.54, 5.75], [4.72, 9.91, 0.69], [2.47, 0.67, 1.6], [7.2, 2.87, 8.43], [4.98, 1.24, 8.15], [4.8, 7.46, 9.8], [2.71, 6.54, 1.76], [2.77, 0.75, 9.68], [0.28, 2.59, 6.44], [4.67, 4.64, 3.86], [10.25, 5.4, 2.57], [5.93, 2.52, 4.64], [2.41, 1.14, 7.33], [3.51, 3.3, 5.71], [3.62, 2.11, 3.39], [6.94, 9.43, 8.97], [9.04, 1.11, 8.07], [0.57, 2.64, 8.89], [1.59, 1.67, 4.6], [9.49, 8.68, 8.91], [5.32, 2.21, 1.63], [3.93, 9.47, 8.29], [5.13, 10.4, 4.39], [8.89, 6.84, 5.21], [8.6, 9.05, 1.48], [0.01, 3.43, 0.89], [1.22, 9.27, 8.03], [8.52, 4.69, 6.5], [0.78, 5.52, 4.78], [5.99, 4.59, 6.26], [10.34, 7.04, 0.46], [0.91, 7.78, 5.9], [9.3, 4.29, 9.24], [7.54, 7.56, 10.28], [4.6, 7.41, 6.98], [2.57, 5.51, 6.71], [7.73, 7.2, 7.54], [3.67, 9.0, 2.92], [6.7, 5.3, 9.45], [5.32, 5.21, 1.29], [0.38, 0.27, 10.35], [7.12, 0.83, 10.54], [2.52, 7.21, 8.75], [3.05, 6.92, 4.72], [0.21, 10.43, 6.13], [2.09, 8.92, 0.31], [7.4, 3.3, 0.57], [0.19, 0.45, 2.88], [6.91, 0.09, 6.43], [6.53, 0.17, 2.3], [5.6, 7.06, 4.52], [2.64, 3.71, 1.55], [5.8, 7.63, 1.59], [4.98, 3.39, 9.92]], "Si": [[1.78, 6.4, 5.63], [6.9, 1.78, 1.34], [0.16, 3.85, 9.86], [4.43, 3.1, 4.39], [8.85, 6.3, 6.73], [7.99, 8.17, 8.8], [1.89, 10.51, 0.24], [3.95, 7.86, 8.41], [6.54, 3.74, 9.67], [1.31, 9.27, 6.39], [9.16, 7.45, 1.51], [3.59, 0.5, 8.31]]}}, "density": {"method": "The volume that VASP's r²SCAN+rVV10 gave after the learned potential's quench.", "known_error": "It was 4% from the measured density (root mean square) in 45 oxide glasses and dense films.", "g_per_cm3": 5.92}, "thermal_conductivity": {"method": "Calculated by the harmonic theory of Allen and Feldman, in r²SCAN+rVV10 without spin, by our plane-wave PAW DFT code. That relaxed the cell's atoms again at its volume, to 0.003 eV/Å, and found its force constants by perturbation theory, at 500 eV and Γ. They were interpolated to 4×4×4 wavevectors, with the long-ranged forces of the Born charges. A mode's diffusivity sums its couplings to the others by the heat flux, and we gave that sum's delta function a Gaussian's standard deviation of 1.4 meV, which is four spacings of the lower half of the modes. The modes have Bose–Einstein statistics, and the structure is frozen at every temperature. Anharmonicity, the long free paths of sound waves, any electrons' heat and a film's interfaces are left out.", "known_error": "It usually reads low, and it failed its check on films. For about 55 bulk oxide glasses at room temperature, it gave a median 0.8 of the measured value, and 0.65 to 1.1 for eight in ten. About a quarter of those were measured as diffusivities, which we multiplied by our own heat capacities. For 19 oxide and nitride films the median was 0.8 too, but that range was 0.5 to 1.6, and it predicted the changes between one laboratory's films no better than assuming none. In–Zn and In–Ga–Zn oxides read 0.45 to 0.75, and no oxide of Hf or Zr could be checked. Other temperatures are nearly unchecked, and the cold values can be much lower still, as Si₃N₄'s was at 100 K.", "at_300_k_w_per_m_k": 0.712, "along_x_y_and_z_at_300_k_w_per_m_k": [0.761, 0.7, 0.674], "by_temperature_w_per_m_k": {"100 K": 0.333, "150 K": 0.469, "200 K": 0.573, "250 K": 0.652, "300 K": 0.712, "400 K": 0.793, "500 K": 0.842, "600 K": 0.872}}, "dielectric_response": {"method": "Perturbation theory in r²SCAN+rVV10 by our DFT code, on a shifted 2×2×2 mesh, with the ions' part from the harmonic modes at Γ. One soft mode can dominate that part in a cell.", "known_error": "These weren't themselves checked against measurements. In 356 oxide cells both constants were a median 2% above those of a method in VASP, whose static constant erred by about 25% against measured oxides. That one was 1.6 to 1.8 times too high for five of nine films with much La or Zr, and only 0.4 to 0.6 of the four highest measured constants, those of Nb₂O₅, SrTa₂O₆, LaLuO₃ and a bismuth borate.", "electronic_dielectric_constant": 3.33, "static_dielectric_constant": 11.5, "mean_born_charges_e": {"Al": 2.94, "Hf": 4.7, "O": -2.05, "Si": 3.43}}, "run_times": ["r²SCAN+rVV10 relaxation, perturbation theory with a field and Allen–Feldman sums in our DFT code (96 atoms): 551 s on 16 vCPUs (AMD EPYC)."]}